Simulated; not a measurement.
{"formula": "ScCoPdAl", "space_group": "F-43m", "property": "orbital make-up of the electronic states", "method": {"name": "r²SCAN, with Löwdin's projections of the states", "program": "our DFT code", "known_error": "In our tests on 61 crystals, our DFT code and VASP agreed within 0.05 eV on a centre and 1 point on a share nine times in ten, but another choice of orbitals often changes a share by 10 to 60% of itself, and typically moves a centre by 0.1 eV, or by 0.3 for an early metal's d and 0.7 for a metal's p."}, "notes": ["Our DFT code projects the states on free atoms' orbitals, made orthogonal by Löwdin's method, and our own script averages over energy, so counts and shares are approximate.", "A shell's centre is the mean energy of the middle 80% of its filled states, over all its element's atoms, and its marks are the means around their 10% and 90% points. Its count includes its share of the bonds, so a formally empty shell has one too.", "Energies are from the Fermi level, and states are counted down to −12 eV, or −17 for Sc 3d and Al 3p. A shell may have gaps between its marks, so its centre is a mean and needn't be a level. Weight in a distant band can pull a mark far out, and the centre too.", "Densities of states are of both spins, and are converged to about 5%, except beside narrow peaks and in dips. Those at the Fermi level are averaged over about 0.1 eV, so beside a steep edge they take in its tail.", "The rest of the states lies in shells that aren't named, such as most elements' outer s, or in no orbital, as between the atoms. Most metals' empty p shells aren't projected on, so their neighbours' counts and shares take in part of that weight.", "The d shell of Sc is wide enough to take in part of the neighbours' states, so its weight in the filled states and at the Fermi level can be too high.", "The remaining notes are on the crystal's structure and ground state.", "r²SCAN puts the magnetic metals Cr, Fe and Co too low in energy beside many of their compounds, so one that has been made can seem unstable, most of all where that element is among its competing phases.", "r²SCAN can give a metal moments that are too large, or that the real one lacks, and can choose the wrong order."], "structure": {"cell": {"a": 6.199}, "sites": [["Sc", "4a", 0, 0, 0], ["Co", "4c", 0.25, 0.25, 0.25], ["Pd", "4d", 0.75, 0.75, 0.75], ["Al", "4b", 0.5, 0.5, 0.5]], "relaxed_in": "r²SCAN", "starting_structure": "a calculated one from the Open Quantum Materials Database"}, "values": {"filled_shells": {"Sc 3d": {"electrons_per_atom": 1.9, "centre_eV": -2.41, "lower_mark_eV": -5.4, "upper_mark_eV": -0.4}, "Co 3d": {"electrons_per_atom": 7.9, "centre_eV": -2.02, "lower_mark_eV": -3.6, "upper_mark_eV": -1.0}, "Pd 4d": {"electrons_per_atom": 9.2, "centre_eV": -4.0, "lower_mark_eV": -5.1, "upper_mark_eV": -2.5}, "Al 3p": {"electrons_per_atom": 2.6, "centre_eV": -2.98, "lower_mark_eV": -5.5, "upper_mark_eV": -0.7}}, "states_at_the_fermi_level_per_eV_per_atom": 0.34, "mean_states_per_eV_per_atom_in_ranges_from_the_fermi_level": {"−1.5 to 0 eV": 0.79, "−0.3 to 0 eV": 0.33, "0 to 0.3 eV": 0.34, "0 to 1.5 eV": 0.47}, "shares_at_the_fermi_level_percent": {"Sc 3d": 37, "Al 3p": 20, "Co 3d": 18, "Pd 4d": 10, "the rest": 15}, "states_at_the_fermi_level_per_eV_per_atom_of_its_element": {"Sc 3d": 0.5, "Co 3d": 0.25, "Pd 4d": 0.14, "Al 3p": 0.28}}, "ground_state": {"method": "r²SCAN", "program": "our DFT code", "energy_above_hull_meV_per_atom": 24, "magnetic_order": "antiferromagnetic"}, "notes_on_the_results": {"notes": ["Within 1.5 eV of the Fermi level the density of states, per eV and atom and averaged over about 0.1 eV, is highest (1.81) at the lower end of that range. Within 1.5 eV of the Fermi level it is lowest (0.32) at +0.30 eV."]}, "run_times": {"this_property": ["Our DFT code, r²SCAN single point with density of states (8 atoms, 384 k-points, 2,475-point k-mesh for the density of states, spin-polarised): 24 s on 16 vCPUs (AMD EPYC)."]}}